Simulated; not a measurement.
{"material": "amorphous As₂₅Se₇₀S₅", "family": "selector and phase-change alloys", "design": {"base": "Se", "second": "As", "second_percent": 25, "third": "S", "third_percent": 5, "fourth": null, "fourth_percent": 0}, "nominal_atomic_percent": {"As": 25.0, "S": 5.0, "Se": 70.0}, "method": "A learned potential (a NEP) cooled 6 melts of about 100 atoms (starting temperature 1200 K) at 0.7 K/ps, under 0.3 GPa, and another, PET-MAD, annealed them. r²SCAN+rVV10 then relaxed each glass's atoms and volume at 0 K. The melts were cooled under a load, which was chosen to bring six trial glasses near their measured densities. So fast a quench leaves more disorder than a real glass has, and the composition may really crystallise or unmix. The cells were relaxed in r²SCAN+rVV10 at one k-point, without spin, first by VASP and then more tightly by our DFT code, which moved a cell's atoms by up to 0.98 Å. The density, the neighbours, the spectrum and HSE06's levels are our DFT code's, of the cells as it left them. The moduli, the formation energy and any dielectric constant are VASP's, of the cells as VASP had left them. A cell counts as relaxed if no force is over 0.15 eV/Å. A learned potential proposes how the ions follow a strain or a field, and directions in which it slides are pinned. That can leave one cell's modulus a fifth too high. The moduli are Voigt's averages, an upper bound. Neighbours are counted within 0.4 Å of the sum of their covalent radii but not across four-membered rings, and their means are over the atoms. The mean bond length averages each kind of bond's median. The formation energy is from the elements' crystals and molecules, whose runs had their own cutoff and k-meshes, with no correction. The electrons' responses are plain r²SCAN's. The spectrum is our DFT code's, of independent electrons on a 2×2×2 mesh, with the empty bands raised by HSE06's shift. Tauc's line is fitted where α is 100,000 to 400,000 per cm. The index is at 1550 nm, from that spectrum alone. The index leaves out the defects' absorption, below the Tauc gap or under 0.25 eV in r²SCAN. From that cut up to the foot of the range of Tauc's fit, or to 0.2 eV above the cut if that is higher, ε₂ is capped by a curve of Tauc's form, (1 − cut/E)², which is scaled to meet the spectrum there, so that ε₂ falls to zero with no step. That shape is a choice. The index's standard error holds the cut and the cap still. A nearly gapless cell's index can be a fifth from the others'. The gap between a cell's HSE06 levels is left out where its gap at Γ in r²SCAN+rVV10 is under 0.25 eV, as such a cell may have a lower state with spin. In plain r²SCAN the mean gap of the cells whose HSE06 gaps are given is 0.93 eV at Γ, but 0.82 eV on the spectrum's mesh, so a gap at Γ can overstate a cell's band gap.", "check_against_measurements": {"summary": "Against measurements on chalcogenide films and glasses, this method's mean error, and its root-mean-square error in a change, were: density 3% low and 4% (32 cases, and 1 with no value); Young's modulus 14% low and 20% (32 cases); index 7% high and 11% (18 cases); dielectric constant κ 4% high and 24% (8 cases, and 2 with no value); Tauc gap 22% low and 29% (27 cases). Over amorphous materials of all sorts, they were 1% high and 2% for 50 bond lengths, and 1% high and 13% for 53 coordination numbers. Between like materials the Tauc gap did no better than predicting no change. There were too few cases to judge dielectric constant κ. No formation energy or thermal conductivity was compared. The check didn't have the cap on the spectrum, or our DFT code's relaxation, spectra and levels, so the errors with those are untested.", "properties": {"density": {"bar": "met", "least_change_taken_as_resolved": "10%"}, "Young's modulus": {"bar": "missed, with an error in a change of 20%, against a bar of 13% and 44% for predicting no change", "least_change_taken_as_resolved": "22%"}, "refractive index": {"bar": "missed, with an error in a change of 11%, against a bar of 3.5% and 22% for predicting no change", "least_change_taken_as_resolved": "13%"}, "mean bond length": {"bar": "missed, with an error in a change of 2.7% among films, against a bar of 2% and 22% for predicting no change", "least_change_taken_as_resolved": "4%"}, "mean coordination number": {"bar": "missed, with an error in a change of 13% (15% among films), against a bar of 10% and 69% for predicting no change", "least_change_taken_as_resolved": "17%"}}, "failed": {"Tauc gap, between like materials": "an error in a change of 29%, against a bar of 9% and 24% for predicting no change"}}, "density_g_per_cm3": {"mean": 4.225, "standard_error": 0.016, "cells": 6}, "youngs_modulus_gpa": null, "refractive_index": {"mean": 2.717, "standard_error": 0.019, "cells": 6}, "static_dielectric_constant": {"mean": 10.162, "standard_error": 0.43, "cells": 2}, "tauc_gap_ev": {"mean": 1.549, "standard_error": 0.04, "cells": 6}, "mean_coordination": {"mean": 2.257, "standard_error": 0.006, "cells": 6}, "mean_bond_length_angstrom": {"mean": 2.388, "standard_error": 0.001, "cells": 6}, "formation_energy_ev_per_atom": {"mean": 0.011, "standard_error": 0.002, "cells": 6}, "reuss_lower_bound_on_youngs_modulus_gpa": null, "neighbours": {"As": {"S": {"number": 0.233, "median_distance_angstrom": 2.276}, "Se": {"number": 2.78, "median_distance_angstrom": 2.423}}, "S": {"As": {"number": 1.167, "median_distance_angstrom": 2.276}, "Se": {"number": 0.8, "median_distance_angstrom": 2.215}}, "Se": {"As": {"number": 0.993, "median_distance_angstrom": 2.423}, "S": {"number": 0.057, "median_distance_angstrom": 2.215}, "Se": {"number": 0.957, "median_distance_angstrom": 2.355}}}, "spectrum": {"note": "Near and below the gap it includes the defect states that so fast a quench leaves. There one cell's transition can dominate, and so coarse a mesh can exaggerate it.", "photon_energy_ev": [0.5, 1.0, 1.5, 2.0, 2.5, 3.0, 3.5, 4.0, 4.5], "epsilon_2": [0.0, 0.558, 0.557, 1.388, 4.176, 6.618, 8.391, 8.877, 8.614]}, "each_cells_hse06_gap_between_levels_at_gamma_ev": [1.601, 1.103, null, 0.667, 2.035, 1.588], "hse06_shift_of_the_spectrum_ev": 0.525, "each_cells_refractive_index": [2.724, 2.789, 2.735, 2.711, 2.651, 2.691], "notes_on_the_results": {"why_null": "Values of youngs_modulus_gpa and reuss_lower_bound_on_youngs_modulus_gpa that aren't known to be sound are left out.", "remarks": ["Cell 3 gave no response to a field. As VASP had left it, its gap in r²SCAN is under 0.25 eV, which is too narrow for a finite field.", "Cell 4 gave no response to a field. As VASP had left it, its gap in r²SCAN is under 0.25 eV on the spectrum's finer mesh, which is too narrow for a finite field, and its response is left out.", "HSE06's highest filled and lowest empty levels at Γ may be a defect's.", "HSE06's shift is how much further apart it puts the six levels on each side of the gap, on average, than r²SCAN does.", "Tauc's line is fitted to the cells' mean r²SCAN spectrum of independent electrons, raised by HSE06's shift, where α is 100,000 to 400,000 cm⁻¹.", "The cells that have a spectrum have a mean density of 4.225 g/cm³.", "The index depends on the place and the shape of its cut. With a linear ramp from 0.2 eV below the cut to 0.2 eV above it, in place of the cap, it would be 2.727."]}, "run_times": ["melt and quench on a learned NEP in LAMMPS, and an anneal on PET-MAD-S 1.6, 6 runs (97 to 103 atoms): 1,001 to 1,097 s each on 4 vCPUs (AMD EPYC).", "r²SCAN+rVV10 relaxation in our DFT code, 6 runs (97 to 103 atoms): 130 to 343 s each on 8 vCPUs (AMD EPYC, Intel Xeon).", "r²SCAN optical spectrum and HSE06 levels in our DFT code, 6 runs (97 to 103 atoms): 138 to 280 s each on 16 vCPUs (AMD EPYC, Intel Xeon)."]}